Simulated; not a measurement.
{"molecule": "AuMe3", "what": "The cross section and rate for the ionisation of trimethylgold by electrons, with its polarisability, in the gas", "formula": "C3H9Au", "ligands": {"Me": "methyl"}, "about": "Each species is calculated as one molecule in vacuum, in its lowest form found. Molecules are chosen to fill series, and some have never been made.", "series": ["The ions of MMe3, in the gas", "The ions of AuX3, in the gas", "The ions of AuMeₙ, in the gas"], "method": {"structure": "The lowest form found of the neutral, a singlet, from starts that the learned potential OrbMol-v2 proposed. It was relaxed in ωB97X-D3(BJ), in PySCF.", "cross_section": "The binary-encounter-Bethe (BEB) model of Kim and Rudd (Phys. Rev. A 50, 3954), a formula with no fitted constant, on the binding and kinetic energies of Hartree–Fock orbitals from PySCF 2.15.1. Those are in def2-TZVP. The level with the largest share (100%) of the orbital that ωB97X-D3(BJ)'s ion lacks is moved to ωB97M-V's vertical ionisation energy, as is any that lies above that, and the others keep Hartree–Fock's energies, which are often too deep. The rates depend strongly on those levels, so they're rougher than the peak. It's the total over all the ions that a collision gives, but leaves out excitation followed by autoionisation. Orbitals of like energies are listed together. Atoms beyond Ne have that basis uncontracted, and SBKJC core potentials, after Huo and Kim (Chem. Phys. Lett. 319, 576). Ionisation from those cores is left out.", "on_G₀W₀'s_levels": "The same sum, on ωB97X-D3(BJ)'s orbitals in that basis, with their binding energies from PySCF's G₀W₀ (density-fitted, by analytic continuation), and with no level moved. Each estimates a band of the photoelectron spectrum, without spin–orbit coupling, though beyond about 20 eV a real band often breaks up into satellites. Levels that DFT puts deeper than 40 eV only keep DFT's energies, and are marked so. A level's make-up is Löwdin's, in the free atoms' orbitals.", "dipole_and_polarisability": "ωB97M-V without its VV10 term, in PySCF, with all electrons in x2c-TZVPPall and diffuse functions. The polarisability is the electronic part alone, from the dipole in small static fields."}, "checks_against_measurements": ["On 1 measured peak cross section of a transition metal's compound, BEB on Hartree–Fock's levels is off by 0.30 Å² (2.0%), but that is too few to judge. BEB on G₀W₀'s levels is off by 9.7%.", "The rates, and the cross sections away from the peak, aren't checked.", "On 23 measured first photoelectron bands of transition metals' compounds (mostly closed shells), G₀W₀ is off by a mean of 0.25 eV (2.6%) and at most 0.7 eV, which passes the limit of 5% that was set beforehand. Their deeper levels aren't checked.", "On 16 measured polarisabilities (of hydrides, halides, three metallocenes and OsO4), ωB97M-V is off by a mean of 0.31 Å³ (3.6%), which passes the limit of 6% that was set beforehand, as do its trends. It had no case like this one, so this counts as unchecked."], "vertical_ionisation_energy_eV": {"ωB97M-V": 8.63, "PBE0-D3(BJ)": 8.44, "r²SCAN-D4": 8.35, "B2GP-PLYP-D3(BJ)": 8.5, "CCSD(T)": 8.58}, "Hartree–Fock_orbitals_[binding_eV,kinetic_eV,electrons]": [[8.9, 31.9, 2, "moved to the ionisation energy"], [11.3, 36.4, 2], [12.5, 51.8, 2], [12.8, 48.5, 2], [13.6, 60.0, 2], [14.1, 27.1, 4], [14.7, 54.8, 2], [14.8, 40.7, 2], [14.9, 48.3, 2], [15.5, 44.7, 2], [16.6, 34.1, 2], [17.1, 37.1, 2], [24.3, 33.3, 4], [26.0, 34.1, 2], [76.9, 68.2, 6], [129.8, 52.5, 2], [305.3, 436.0, 6]], "BEB_cross_section_Å²": {"10 eV": 0.261, "12 eV": 0.7, "15 eV": 1.9, "20 eV": 5.18, "30 eV": 9.88, "50 eV": 13.8, "70 eV": 14.7, "100 eV": 14.4, "200 eV": 11.6, "500 eV": 6.87, "1000 eV": 4.19}, "its_peak": {"eV": 76, "Å²": 14.7}, "BEB_rate_coefficient_for_Maxwellian_electrons_m³_per_s": {"kT = 2 eV": {"value": 4.1e-16, "with_the_methods'_highest_and_lowest_ionisation_energies": [4.1e-16, 4.7e-16]}, "kT = 3 eV": {"value": 3e-15, "with_the_methods'_highest_and_lowest_ionisation_energies": [3e-15, 3.3e-15]}, "kT = 5 eV": {"value": 1.9e-14, "with_the_methods'_highest_and_lowest_ionisation_energies": [1.9e-14, 2e-14]}, "kT = 10 eV": {"value": 9.9e-14, "with_the_methods'_highest_and_lowest_ionisation_energies": [9.9e-14, 1e-13]}}, "on_G₀W₀'s_levels": {"G₀W₀_levels_[binding_eV,kinetic_eV,electrons,make-up]": [[8.6, 32.9, 2, "87% C 2p"], [10.7, 43.4, 2, "42% Au 5d, 31% C 2p"], [11.0, 57.2, 2, "62% Au 5d"], [11.3, 54.9, 2, "55% Au 5d, 22% H 1s"], [11.8, 64.1, 2, "81% Au 5d"], [13.2, 26.4, 4, "58% C 2p, 38% H 1s"], [13.2, 47.9, 2, "51% Au 5d, 37% C 2p"], [13.5, 34.9, 2, "48% C 2p, 32% H 1s"], [13.6, 52.1, 2, "62% Au 5d, 30% C 2p"], [13.8, 38.5, 2, "40% C 2p, 37% Au 5d"], [15.4, 32.3, 4, "50% C 2p, 26% H 1s"], [21.3, 34.3, 4, "52% C 2s, 40% H 1s"], [23.1, 35.0, 2, "53% C 2s, 38% H 1s"], [68.4, 68.8, 6, "99% Au 5p", "DFT's"], [117.2, 53.8, 2, "97% Au 5s", "DFT's"], [279.4, 435.6, 6, "100% C 1s", "DFT's"]], "BEB_cross_section_Å²": {"10 eV": 0.277, "12 eV": 0.912, "15 eV": 2.85, "20 eV": 6.79, "30 eV": 12.1, "50 eV": 16.2, "70 eV": 17.0, "100 eV": 16.5, "200 eV": 13.1, "500 eV": 7.71, "1000 eV": 4.68}, "its_peak": {"eV": 72, "Å²": 17.0}, "BEB_rate_coefficient_for_Maxwellian_electrons_m³_per_s": {"kT = 2 eV": 5.4e-16, "kT = 3 eV": 4e-15, "kT = 5 eV": 2.5e-14, "kT = 10 eV": 1.2e-13}, "agreement": "Its first level, at 8.55 eV, is within 1% of ωB97M-V's vertical ionisation energy without its spin–orbit shift. Its peak is 16% above that on Hartree–Fock's levels, and its rate at kT = 3 eV is 34% above theirs."}, "in_ωB97M-V": {"dipole_moment_D": 0.68, "mean_polarisability_Å³": 12.4}, "atoms_in_ωB97X-D3(BJ)_Å": "Au 0.000 0.000 0.000; C -0.904 1.202 1.447; H -0.386 1.177 2.421; H -0.983 2.258 1.137; H -1.934 0.832 1.616; C 1.741 0.979 0.259; H 1.519 2.048 0.165; H 2.076 0.730 1.274; H 2.447 0.631 -0.504; C 0.797 -1.258 -1.458; H 1.652 -1.851 -1.089; H 1.131 -0.709 -2.355; H 0.019 -1.976 -1.784", "run_times": ["ωB97X-D3(BJ) relaxations of a neutral species, with its vibrations, and its single points in four functionals and with spin–orbit coupling, and its ions at that structure, its Hartree–Fock orbitals and its dipole in small fields, in PySCF (13 atoms): 431 s on 8 vCPUs (AMD EPYC).", "ωB97X-D3(BJ) single points of a neutral and its cation, with the neutral's Hartree–Fock orbitals and G0W0 levels, in PySCF (13 atoms): 41 s on 4 vCPUs (Intel Xeon)."]}